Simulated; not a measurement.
{"formula": "Fe4Pd15Sb", "space_group": "P4/mmm", "property": "magnetic ground state among collinear orders", "method": {"name": "r²SCAN", "program": "dft", "known_error": "On metals of V to Ni other than oxides and halides in our tests, it told rightly whether a magnet has a net moment or is an antiferromagnet in 82 of 96, made strong magnets' net moments 14% too large on average, and gave moments to 13 of 22 that have no magnetic order. Its competing phases and elements may have used any of our builds. Put on one zero, their energies agreed within 0.13 meV per atom in nine of ten, but about one magnetic run in fifty ended in another state."}, "notes": ["The moments are spins alone, and a site's is that within a sphere whose radius is about 0.4 of its atom's shortest bond.", "A label such as Fe1 counts that element's sites, in the structure's order.", "The values with spin–orbit coupling rest on a further run, with no atom moved and the spins started along c. All the others leave it out.", "r²SCAN puts the magnetic metals Cr, Fe and Co too low in energy beside many of their compounds, so one that has been made can seem unstable, most of all where that element is among its competing phases.", "Plain r²SCAN's moments in the antiferromagnetic metals that we tested were about right where the measured ones are large, but 1 to 2 μB too high where those are about 2 μB or less. Plain r²SCAN also gives moments, small or large, to many metals that have no magnetic order."], "caution": "Some of these results are doubtful; see the notes after them.", "structure": {"cell": {"a": 3.902, "c": 19.396}, "sites": [["Fe", "2g", 0, 0, 0.2062], ["Fe", "2g", 0, 0, 0.4017], ["Pd", "1c", 0.5, 0.5, 0], ["Pd", "2e", 0, 0.5, 0.5], ["Pd", "2h", 0.5, 0.5, 0.2054], ["Pd", "2h", 0.5, 0.5, 0.402], ["Pd", "4i", 0, 0.5, 0.1073], ["Pd", "4i", 0, 0.5, 0.3039], ["Sb", "1a", 0, 0, 0]], "relaxed_in": "r²SCAN", "starting_structure": "a calculated one from the Alexandria database"}, "values": {"magnetic_order": "antiferromagnetic", "kind_of_order_is_decided_in_this_method": false, "net_moment_μB_per_formula_unit": 0.0, "site_moments_μB": {"Fe1": [3.61, -3.61], "Fe2": [3.56, -3.56], "Pd2": [0.34, -0.34], "Pd3": [0.28, -0.28], "Pd4": [0.36, -0.36], "Pd5": [0.18, -0.18], "Pd6": [0.35, -0.35]}, "with_spin_orbit": {"sizes_of_spin_moments_μB": {"Fe": 3.58, "Pd": {"from": 0.0, "to": 0.35}}}, "without_it_on_the_same_k_points": {"sizes_of_spin_moments_μB": {"Fe": 3.59, "Pd": {"from": 0.0, "to": 0.36}}}, "list_of_orders": [{"order": "the ground state's order (spins opposed in none of the Fe1–Fe2 pairs at 3.79 Å, none of the Fe2–Fe2 pairs at 3.81 Å and all of the Fe1–Fe1 pairs at 8.00 Å)", "energy_meV_per_magnetic_atom": -3.8}, {"order": "parallel spins", "energy_meV_per_magnetic_atom": 0}, {"order": "spins opposed in half of the Fe1–Fe2 pairs at 3.79 Å, none of the Fe2–Fe2 pairs at 3.81 Å and all of the Fe1–Fe1 pairs at 8.00 Å", "energy_meV_per_magnetic_atom": 26}, {"order": "spins opposed in all of the Fe1–Fe2 pairs at 3.79 Å, none of the Fe2–Fe2 pairs at 3.81 Å and all of the Fe1–Fe1 pairs at 8.00 Å", "energy_meV_per_magnetic_atom": 45}]}, "ground_state": {"method": "r²SCAN", "program": "dft", "energy_above_hull_meV_per_atom": 17}, "notes_on_the_results": {"notes": ["By their coarse meshes of k-points, the list's energies can be several meV off.", "The magnetic order is undecided, since the lowest states are too close to rank with confidence. One of them has a net moment of 18.0 μB per formula unit, and the values are for another. Spins are parallel out to 7.80 Å, and opposed in all of the Fe1–Fe1 pairs at 8.00 Å and in none of the Fe1–Fe2 pairs at 8.55 Å.", "This is the lowest state found from 29 collinear starts. The list's distances and energies, per Fe, are from rougher runs with fewer k-points, on the structure relaxed from parallel spins. With the full k-points, and relaxed only where that promised a gain, this state lies 0.7 meV per Fe below parallel spins. Relaxing this order promised next to no gain, so its structure is the one to which the parallel start relaxed. The list leaves out further states, from +36 up."]}}